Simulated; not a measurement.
{"formula": "CuGaO2", "space_group": "R-3m", "property": "barrier to an ion's migration", "of": {"ion": "Cu", "charge": 1, "mechanism": "vacancy", "path": "the easiest"}, "method": {"name": "HSE06 in a supercell, on paths from nudged elastic bands in the learned potential PET-MAD", "program": "The DFT code, with UPET 0.3.1 and ASE 3.30 for the paths", "known_error": "In our tests on 21 barriers of charged defects in insulators, nearly all of them vacancies, HSE06 missed the measured one by 0.16 eV on average and was too low in 17, where r²SCAN missed by 0.13 eV."}, "notes": ["The barrier is the least energy, above the lowest form of one isolated vacancy, at which the hops that were found join into an endless path. The energy to make the vacancy, its binding to other defects, and zero-point motion are left out.", "The supercell has 64 atoms and repeats every 8.9 Å, with the crystal's lattice held. The vacancy is made by removing Cu⁺, against a uniform background charge, so no polaron goes with it. The lattice is r²SCAN's, and HSE06's own could give another barrier. The potential has no notion of charge, so its own energies may be those of another charge.", "The potential's own values and the size corrections come from structures that the learned potential PET-MAD relaxed and DFT didn't. The potential was trained on r²SCAN, and has no notion of charge.", "Each energy has its own size correction, for the strain between the defect and its periodic copies, which the potential finds in a cell of 256 atoms.", "HSE06 samples the supercell's whole zone with one special k-point.", "Fixed settings of the search for hops, unless a run says otherwise: BFGS relaxes the defect's forms to 0.015 eV/Å or for 150 steps, whichever comes first. A band starts with 5 to 9 images between its ends, and has springs of 1 eV/Å² and the improved tangent. FIRE moves it to 0.3 eV/Å or for 25 steps, and then, with its top image climbing and looser limits for the others, to 0.04 eV/Å or for 80 steps. A band that passes a resting place is split there. A top image that hasn't settled is then moved on its own, by BFGS. A hop is given up if its ends relax to other places, if over 0.12 eV/Å is left on its top image, or if an atom jumps over 2.2 Å between images. In a larger cell BFGS relaxes each form and saddle to 0.01 eV/Å or for 110 steps, with a saddle kept from moving along its band. Any band still running 120 minutes into the search is stopped, and so is any relaxation at 180 minutes.", "Fixed settings of DFT's correction of a hop: it takes up to 10 quasi-Newton steps, which start from the potential's force constants and move no atom over 0.2 Å. They end once the next is predicted to change the energy by under 0.02 eV, or 0.06 after the last that is allowed, and that change is added. A saddle whose first forces reach 0.15 eV/Å (rms) is also tested by a step off it, if any step is left. HSE06 takes its own such steps after the semilocal functional's, from that one's geometry and force constants wherever it has settled the cell.", "The remaining notes are on the crystal's structure and ground state.", "r²SCAN puts Cu's and Ag's filled d levels too high, so such a compound's gap is typically 0.8 to 1.5 eV too narrow, and can close."], "caution": "Some of these results are doubtful; see the notes after them.", "structure": {"cell": {"a": 2.966, "c": 17.148}, "sites": [["Cu", "3a", 0, 0, 0], ["Ga", "3b", 0, 0, 0.5], ["O", "6c", 0, 0, 0.1079]], "relaxed_in": "r²SCAN", "starting_structure": "a calculated one from the Materials Project"}, "values": {"barrier_eV": 0.9, "path_crosses_the_crystal": "in the ab plane", "hops_calculated_in_DFT": [{"between": "two Cu sites", "length_Å": 2.97, "direction": "along a", "saddle_above_the_lowest_form_eV": 0.9}], "neighbours_of_the_moving_ion": {"at_the_limiting_saddle": "4 O at 2.32 Å and 2 Ga at 2.97 Å", "nearest_other_atom_there": "Cu at 2.64 Å", "nearest_O_there_had_they_not_moved": "2.37 Å", "nearest_O_when_it_is_on_its_lattice_site": "2 at 1.85 Å"}, "size_correction_in_the_barrier_eV": 0.01, "by_the_learned_potential_alone": {"barrier_eV": 0.88, "energies_along_the_limiting_hop_without_size_correction_eV": [0.0, 0.25, 0.71, 0.87, 0.72, 0.26, 0.0], "limiting_hop_bows_by_Å": 0.0}}, "ground_state": {"method": "r²SCAN", "program": "dft", "energy_above_hull_meV_per_atom": 0, "magnetic_order": "none"}, "notes_on_the_results": {"notes": ["For comparison, r²SCAN by the DFT code puts the limiting saddle 0.98 eV above the same form of the vacancy, with the same correction for the cell's size, where HSE06 has 0.90. The semilocal functional's forces were already small for the vacancy, which it left as the potential had relaxed it.", "On the vacancy as the potential had relaxed it, HSE06 found forces of 0.13 eV/Å (rms), and took 1 step, which moved atoms by up to 0.06 Å. On the saddle as r²SCAN had relaxed it, HSE06 found forces of 0.08 eV/Å (rms), and took 1 step, which moved atoms by up to 0.06 Å.", "In the supercell the potential has 0.87 eV for the saddle that limits its own easiest path, and on the same structures, with no atom moved, a second potential, PET-OMat, has 0.75 eV.", "The search follows a limited number of forms and hops, and can miss a lower path. Of 2 candidate hops, 1 was followed to a saddle."]}, "run_times": {"this_property": ["HSE06 single point, 5 runs: from 9 s (4 atoms, 196 k-points) to 3.1 min (63 atoms, 1 k-point, charged cell) on 16 vCPUs (AMD EPYC), summing to 10 min.", "r²SCAN single point, 4 runs: from 2 s (4 atoms, 196 k-points) to 40 s (63 atoms, 1 k-point, charged cell) on 4 vCPUs (AMD EPYC), summing to 1.8 min.", "The learned potential PET-MAD, relaxations and nudged elastic bands for a vacancy's hops (63 atoms, at least 1 path, minima and saddles relaxed again with 255 atoms): 4.7 min on 16 vCPUs (Intel Xeon).", "The learned potential PET-MAD, finite-difference Hessian to precondition DFT's steps, 2 runs (63 atoms): 57 to 62 s each on 4 vCPUs (AMD EPYC).", "Together these used 4.2 vCPU-hours."]}}